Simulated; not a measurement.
{"formula": "Y2MgPt4Ga3", "space_group": "P-4m2", "property": "electric field gradients and quadrupole couplings", "method": {"name": "r²SCAN", "program": "dft", "known_error": "These runs use's own PAW data, which differ from the ground state's."}, "notes": ["The gradients are for atoms at rest. Vzz is the tensor's principal value of largest size. A coupling is the size of eQVzz/h, for the isotope's tabulated quadrupole moment Q (Stone, IAEA, INDC(NDS)-0833, 2021). A site's number counts its element's sites in the structure's order.", "Spin–orbit coupling is left out, which can move the gradients at and beside Pt. In our tests it moved some heavy elements' by next to nothing, and Bi's in Bi₂Se₃ by over half."], "caution": "Some of these results are doubtful; see the notes after them.", "structure": {"cell": {"a": 4.055, "c": 11.278}, "sites": [["Y", "2g", 0, 0.5, 0.2565], ["Mg", "1a", 0, 0, 0], ["Pt", "1c", 0.5, 0.5, 0.5], ["Pt", "1d", 0, 0, 0.5], ["Pt", "2g", 0, 0.5, 0.8499], ["Ga", "1b", 0.5, 0.5, 0], ["Ga", "2g", 0, 0.5, 0.6312]], "relaxed_in": "r²SCAN", "starting_structure": "a calculated one from the Alexandria database"}, "values": {"sites": {"Y": {"Vzz_1e21_V_per_m2": 4.5, "asymmetry": 0.1}, "Mg": {"Vzz_1e21_V_per_m2": -0.99, "asymmetry": 0.0, "isotope": "25Mg", "quadrupole_coupling_size_MHz": 4.76, "highest_NQR_line_MHz": 1.43}, "Pt1": {"Vzz_1e21_V_per_m2": 5.35, "asymmetry": 0.0, "Vzz_axis": "along c"}, "Pt2": {"Vzz_1e21_V_per_m2": 4.86, "asymmetry": 0.0, "Vzz_axis": "along c"}, "Pt3": {"Vzz_1e21_V_per_m2": -17.0, "asymmetry": 0.9, "Vzz_axis": "along c (towards a neighbouring Ga)"}, "Ga1": {"Vzz_1e21_V_per_m2": -2.54, "asymmetry": 0.0, "isotope": "69Ga", "quadrupole_coupling_size_MHz": 10.5, "highest_NQR_line_MHz": 5.25}, "Ga2": {"Vzz_1e21_V_per_m2": -5.14, "asymmetry": 0.05, "isotope": "69Ga", "quadrupole_coupling_size_MHz": 21.2, "highest_NQR_line_MHz": 10.6}}}, "ground_state": {"method": "r²SCAN", "program": "dft", "energy_above_hull_meV_per_atom": 47, "magnetic_order": "none"}, "notes_on_the_results": {"notes": ["By Löwdin's projections in the DFT code, Pt1's d orbitals hold 8.97 electrons, and dxy + dx²−y² − (dxz + dyz)/2 − dz² is −0.06, with z along the axis of Vzz; Pt2's d orbitals hold 8.96 electrons, and dxy + dx²−y² − (dxz + dyz)/2 − dz² is −0.05, with z along the axis of Vzz; Pt3's d orbitals hold 9.13 electrons, and dxy + dx²−y² − (dxz + dyz)/2 − dz² is +0.07, with z along the axis of Vzz. These counts move charge from anions to cations, so they compare only between sites with like neighbours, and to about 0.03 electron. A positive imbalance makes Vzz more positive, but uneven p orbitals, which aren't counted, often outweigh it.", "The gradient at Pt1, Pt2 and Pt3 is what is left of large parts that cancel.", "At Y, Mg, Ga1 and Ga2, a coarser mesh of k-points may change the gradient by up to a quarter, or by 0.04 × 10²¹ V/m² where it is small.", "We haven't compared a gradient at Pt1, Pt2 and Pt3 with measurement, so the known error doesn't cover it.", "Where the asymmetry is near 1, Vzz's sign and axis say little."]}, "run_times": {"this_property": ["r²SCAN single point with electric field gradients (10 atoms, 1,960 k-points): 2.5 min on 4 vCPUs (Intel Xeon).", "r²SCAN single point with electric field gradients on a coarser k-mesh as a check (10 atoms, 968 k-points): 70 s on 4 vCPUs (Intel Xeon).", "r²SCAN single point (10 atoms, 432 k-points): 38 s on 4 vCPUs (AMD EPYC).", "Together these used 17 vCPU-minutes."]}}